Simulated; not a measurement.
{"formula": "Ag2MnV2Te6", "space_group": "C2/m", "property": "electric field gradients and quadrupole couplings", "method": {"name": "r²SCAN+rVV10", "program": "dft", "known_error": "In our tests on 74 crystals, none a known magnet or with a U, 83 quadrupole couplings lay typically 10% from the measured ones, but small ones can be far off, and in four salts with nearly degenerate d orbitals Fe's Mössbauer splittings were mostly 1.6 to 3 times too large."}, "notes": ["The gradients are for atoms at rest. Vzz is the tensor's principal value of largest size. A coupling is the size of eQVzz/h, for the isotope's tabulated quadrupole moment Q (Stone, IAEA, INDC(NDS)-0833, 2021). A site's number counts its element's sites in the structure's order.", "Spin–orbit coupling is left out, which can move the gradients at and beside Te. In our tests it moved some heavy elements' by next to nothing, and Bi's in Bi₂Se₃ by over half.", "The gradients are those of the magnetic state, whose order, uneven filling of the orbitals or slight distortion can give a site a gradient or an asymmetry that the structure's symmetry forbids. Where it makes a site's atoms differ, the largest is given. An NQR line leaves out the hyperfine field of that order, which would split it.", "The remaining notes are on the crystal's structure and ground state.", "r²SCAN+rVV10 can give a metal moments that are too large, or that the real one lacks, and can choose the wrong order."], "caution": "Some of these results are doubtful; see the notes after them.", "structure": {"cell": {"a": 6.824, "b": 11.639, "c": 7.352, "beta": 105.77}, "sites": [["Ag", "4g", 0, 0.1777, 0], ["Mn", "2c", 0, 0, 0.5], ["V", "4h", 0, 0.3515, 0.5], ["Te", "4i", 0.2557, 0, 0.2613], ["Te", "8j", 0.2239, 0.1715, 0.7166]], "relaxed_in": "r²SCAN+rVV10", "starting_structure": "a calculated one from the Alexandria database"}, "values": {"sites": {"Ag": {"Vzz_1e21_V_per_m2": -3.47, "asymmetry": 0.18}, "Mn": {"Vzz_1e21_V_per_m2": 2.0, "asymmetry": 0.21, "isotope": "55Mn", "quadrupole_coupling_size_MHz": 15.9, "highest_NQR_line_MHz": 4.73}, "V": {"Vzz_1e21_V_per_m2": -0.83, "asymmetry": 0.31, "Vzz_axis": "at 45° to its shortest bond (to Te)", "isotope": "51V", "quadrupole_coupling_size_MHz": 1.04, "highest_NQR_line_MHz": 0.221}, "Te1": {"Vzz_1e21_V_per_m2": 18.0, "asymmetry": 0.76}, "Te2": {"Vzz_1e21_V_per_m2": 15.2, "asymmetry": 0.69}}}, "ground_state": {"method": "r²SCAN+rVV10", "program": "dft", "energy_above_hull_meV_per_atom": 104, "magnetic_order": "ferromagnetic", "kind_of_order_is_decided_in_this_method": false}, "notes_on_the_results": {"notes": ["By Löwdin's projections, V's d orbitals hold 3.82 electrons, and dxy + dx²−y² − (dxz + dyz)/2 − dz² is +0.01, with z along the axis of Vzz. These counts move charge from anions to cations, so they compare only between sites with like neighbours, and to about 0.03 electron. A positive imbalance makes Vzz more positive, but uneven p orbitals, which aren't counted, often outweigh it.", "At Ag, Mn, Te1 and Te2, a coarser mesh of k-points may change the gradient by up to a quarter, or by 0.04 × 10²¹ V/m² where it is small.", "The remaining notes are on the crystal's structure and ground state.", "The magnetic order is undecided, since the lowest states are too close to rank with confidence."]}, "run_times": {"this_property": ["r²SCAN+rVV10 single point with electric field gradients, 2 runs (11 atoms, spin-polarised): 88 s (360 k-points) and 2.4 min (648 k-points) on 16 vCPUs (Intel Xeon).", "r²SCAN+rVV10 single point (11 atoms, 384 k-points, spin-polarised): 2.2 min on 16 vCPUs (Intel Xeon).", "Together these used 98 vCPU-minutes."]}}